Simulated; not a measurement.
{"formula": "Cs3TlCa2Br9", "space_group": "P-3m1", "property": "electric field gradients and quadrupole couplings", "method": {"name": "r²SCAN+rVV10", "program": "dft", "known_error": "In our tests on 74 crystals, none a known magnet or with a U, 83 quadrupole couplings lay typically 10% from the measured ones, but small ones can be far off, and in four salts with nearly degenerate d orbitals Fe's Mössbauer splittings were mostly 1.6 to 3 times too large."}, "notes": ["The gradients are for atoms at rest. Vzz is the tensor's principal value of largest size. A coupling is the size of eQVzz/h, for the isotope's tabulated quadrupole moment Q (Stone, IAEA, INDC(NDS)-0833, 2021). A site's number counts its element's sites in the structure's order.", "Spin–orbit coupling is left out, which can move the gradients at and beside Tl. In our tests it moved some heavy elements' by next to nothing, and Bi's in Bi₂Se₃ by over half.", "We haven't compared a gradient at Tl with measurement, so the known error doesn't cover it.", "The gradients are those of the magnetic state, whose order, uneven filling of the orbitals or slight distortion can give a site a gradient or an asymmetry that the structure's symmetry forbids. Where it makes a site's atoms differ, the largest is given. An NQR line leaves out the hyperfine field of that order, which would split it.", "The remaining notes are on the crystal's structure and ground state.", "r²SCAN+rVV10 can choose the wrong magnetic order, or give one to a crystal that really has none."], "caution": "Some of these results are doubtful; see the notes after them.", "structure": {"cell": {"a": 8.063, "c": 9.884}, "sites": [["Cs", "1a", 0, 0, 0], ["Cs", "2d", "1/3", "2/3", 0.3377], ["Tl", "1b", 0, 0, 0.5], ["Ca", "2d", "1/3", "2/3", 0.8387], ["Br", "3e", 0.5, 0, 0], ["Br", "6i", 0.1697, 0.8303, 0.6689]], "relaxed_in": "r²SCAN+rVV10", "starting_structure": "a calculated one from the Alexandria database"}, "values": {"sites": {"Cs1": {"Vzz_1e21_V_per_m2": 0.146, "asymmetry": 0.58, "isotope": "133Cs", "quadrupole_coupling_size_MHz": 0.012, "highest_NQR_line_MHz": 0.002}, "Cs2": {"Vzz_1e21_V_per_m2": -0.063, "asymmetry": 0.51, "isotope": "133Cs", "quadrupole_coupling_size_MHz": 0.0052, "highest_NQR_line_MHz": 0.0011}, "Tl": {"Vzz_1e21_V_per_m2": -0.27, "asymmetry": 0.92}, "Ca": {"Vzz_1e21_V_per_m2": 0.127, "asymmetry": 0.5, "isotope": "43Ca", "quadrupole_coupling_size_MHz": 0.125, "highest_NQR_line_MHz": 0.026}, "Br1": {"Vzz_1e21_V_per_m2": 7.51, "asymmetry": 0.04, "Vzz_axis": "towards a neighbouring Ca", "isotope": "79Br", "quadrupole_coupling_size_MHz": 56.1, "highest_NQR_line_MHz": 28.0}, "Br2": {"Vzz_1e21_V_per_m2": 18.7, "asymmetry": 0.01, "Vzz_axis": "along its bonds to Ca and Tl", "isotope": "79Br", "quadrupole_coupling_size_MHz": 140, "highest_NQR_line_MHz": 69.9}}}, "ground_state": {"method": "r²SCAN+rVV10", "program": "dft", "energy_above_hull_meV_per_atom": 51, "magnetic_order": "antiferromagnetic"}, "notes_on_the_results": {"notes": ["By Löwdin's projections, Br1's p orbital along the axis of Vzz holds 1.79 electrons, and the two across it 1.85 each on average; Br2's p orbital along the axis of Vzz holds 1.68 electrons, and the two across it 1.87 each on average. These counts move charge from anions to cations, so they compare only between sites with like neighbours, and to about 0.03 electron. In our tests an imbalance of under 0.2 electron followed the gradient poorly.", "Where the asymmetry is near 1, Vzz's sign and axis say little.", "The remaining notes are on the crystal's structure and ground state.", "A non-collinear magnetic order, of which none was calculated, is likely to be lower.", "In its magnetic order, a distortion shifts atoms by up to 0.01 Å, which is averaged out in the structure that is given.", "In r²SCAN+rVV10, a gap as narrow as this crystal's is often half the real one, or less.", "By the formula's charges, its Tl has a partly filled s shell, so in the real crystal those ions may split into two valences, and have no moments. In our tests the lowest forms of BaBiO₃, SrBiO₃ and BiO₂ had two Bi sites and no moments."]}, "run_times": {"this_property": ["r²SCAN+rVV10 single point with electric field gradients (30 atoms, 72 k-points, spin-polarised): 1.9 min on 16 vCPUs (Intel Xeon).", "r²SCAN+rVV10 single point (30 atoms, 72 k-points, spin-polarised): 3.1 min on 16 vCPUs (Intel Xeon).", "Together these used 80 vCPU-minutes."]}}